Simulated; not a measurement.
{"formula": "La2Hf2O7", "space_group": "Fd-3m", "property": "relaxed structure and ground state", "method": {"name": "BEEF-vdW", "program": "VASP 6.6.1", "in_general": "The crystal is relaxed with density functional theory in VASP, a plane-wave PAW code, using BEEF-vdW, a nonlocal van der Waals functional that was trained on molecules, solids and surfaces, with spin. DFT starts from a learned potential's guess (PET-MAD or PET-OMat) where that lies near the starting structure, and from the starting structure too where the guess goes far. A few collinear magnetic orders are tried wherever a moment survives, and the relaxation keeps the starting symmetry unless such an order lowers it. All this is at 0 K, for perfectly ordered crystals, without zero-point energy, spin–orbit coupling or a Hubbard U. VASP gives the energies, forces and stresses, and our own optimiser moves the atoms and the cell, with the stress corrected for the finite cutoff."}, "values": {"volume_Å3_per_atom": 14.56, "density_g_per_cm3": 7.74, "formation_energy_eV_per_atom": -3.588, "band_gap_eV": 4.07, "least_direct_gap_eV": 4.1, "magnetic_order": "none"}, "structure": {"origin_choice": 2, "cell": {"a": 10.861}, "sites": [["La", "16c", 0, 0, 0], ["Hf", "16d", 0.5, 0.5, 0.5], ["O", "8a", 0.125, 0.125, 0.125], ["O", "48f", 0.4203, 0.125, 0.125]], "relaxed_in": "BEEF-vdW", "starting_structure": "a calculated one from the Materials Project", "before_relaxation": {"space_group": "Fd-3m", "origin_choice": 2, "cell": {"a": 10.739}, "sites": [["La", "16c", 0, 0, 0], ["Hf", "16d", 0.5, 0.5, 0.5], ["O", "8a", 0.125, 0.125, 0.125], ["O", "48f", 0.4205, 0.125, 0.125]]}}, "notes_on_the_results": {"notes": ["Relaxed La₂Hf₂O₇: space group Fd-3m, 22 atoms in the primitive cell, 14.56 Å³ per atom, 7.74 g/cm³", "Neighbours: La has 8 O (2 at 2.35 and 6 at 2.67 Å, the nearest two 180° apart). Hf has 6 O at 2.11 Å [HfO₆ octahedron, angles 83 to 97°]. O1 has 4 La at 2.35 Å. O2 has 2 Hf at 2.11 Å (131° apart) and 2 La at 2.67 Å. The shortest La–La distance is 3.84 Å, La–Hf 3.84 Å and Hf–Hf 3.84 Å.", "Formation energy: −3.588 eV per atom, from double hcp La (space group P6_3/mmc), hcp Hf (space group P6_3/mmc) and O₂ molecules.", "Magnetism: no moments survive from a start with parallel spins.", "Band gap (BEEF-vdW): 4.07 eV, indirect, from Γ to a point near k = (0.89, 0, 0). The least direct gap is 4.10 eV, at X. Here k is in the reciprocal axes of the conventional cell."]}, "run_times": {"this_calculation": ["The learned potential PET-MAD, first guess at the structure, which DFT may not use (22 atoms): 8 s on 4 vCPUs (AMD EPYC).", "VASP, BEEF-vdW single point, 2 runs (22 atoms): 92 s (16 k-points, spin-polarised, light settings) and 1.7 min (4×4×4 k-mesh) on 32 vCPUs (AMD EPYC).", "The learned potential PET-OMat, finite-difference Hessian to precondition DFT's relaxation (22 atoms): 8 s on 4 vCPUs (AMD EPYC).", "VASP, BEEF-vdW relaxation (22 atoms, 16 k-points, 3 steps): 3.2 min on 32 vCPUs (AMD EPYC).", "VASP, BEEF-vdW single point with band energies (22 atoms, 3×3×3 k-mesh, bands at 31 k-points): 4.5 min on 32 vCPUs (AMD EPYC).", "Together these used 5.9 vCPU-hours."]}}